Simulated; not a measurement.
{"formula": "CaZrO3", "space_group": "Pnma", "property": "orbital make-up of the electronic states", "method": {"name": "r²SCAN, with Löwdin's projections of the states", "program": "our DFT code", "known_error": "In our tests on 61 crystals, our DFT code and VASP agreed within 0.05 eV on a centre and 1 point on a share nine times in ten, but another choice of orbitals often changes a share by 10 to 60% of itself, and typically moves a centre by 0.1 eV, or by 0.3 for an early metal's d and 0.7 for a metal's p."}, "notes": ["Our DFT code projects the states on free atoms' orbitals, made orthogonal by Löwdin's method, and our own script averages over energy, so counts and shares are approximate.", "A shell's centre is the mean energy of the middle 80% of its filled states, over all its element's atoms, and its marks are the means around their 10% and 90% points. Its count includes its share of the bonds, so a formally empty shell has one too.", "What a shell has below the lowest energy that is counted, as in the 2s bands of N, O and F, is left out, so its count can be short.", "Energies are from the valence-band top, and states are counted down to −12 eV. A shell may have gaps between its marks, so its centre is a mean and needn't be a level. Weight in a distant band can pull a mark far out, and the centre too.", "The shares of the highest filled and the lowest empty state are means over any states that are degenerate with them. Those within 0.3 eV can differ, since a flatter band nearby can outweigh that state.", "The rest of the states lies in shells that aren't named, such as most elements' outer s, or in no orbital, as between the atoms. Most metals' empty p shells aren't projected on, so their neighbours' counts and shares take in part of that weight.", "The empty d shell of Ca is projected on for the shares, and not for the counts.", "The d shell of Ca is wide enough to take in part of the neighbours' states, so its weight in the filled states can be too high.", "The remaining notes are on the crystal's structure and ground state.", "A crystal with this formula and space group has been made, but this one began from another, predicted structure, and needn't have the same arrangement of atoms.", "The gap in r²SCAN is typically 20 to 30% too narrow, by our tests."], "caution": "The crystal's structure or ground state is in some doubt; see the notes after the results.", "structure": {"cell": {"a": 5.883, "b": 3.258, "c": 12.562}, "sites": [["Ca", "4c", 0.1551, 0.25, 0.204], ["Zr", "4c", 0.2581, 0.25, 0.9523], ["O", "4c", 0.0226, 0.25, 0.4089], ["O", "4c", 0.1565, 0.25, 0.7975], ["O", "4c", 0.3666, 0.25, 0.5483]], "relaxed_in": "r²SCAN", "starting_structure": "a calculated one from the Alexandria database"}, "values": {"filled_shells": {"Zr 4d": {"electrons_per_atom": 1.8, "centre_eV": -3.0, "lower_mark_eV": -4.1, "upper_mark_eV": -1.3}, "O 2p": {"electrons_per_atom": 5.1, "centre_eV": -1.91, "lower_mark_eV": -3.7, "upper_mark_eV": -0.5}}, "shares_within_0.3_eV_of_the_valence_band_top_percent": {"O 2p": 94, "Zr 4d": 2, "Ca 3d": 1, "the rest": 2}, "shares_within_0.3_eV_of_the_conduction_band_bottom_percent": {"Zr 4d": 68, "O 2p": 15, "Ca 3d": 14, "the rest": 3}, "shares_of_the_highest_filled_state_percent": {"O 2p": 95, "Zr 4d": 3, "the rest": 2}, "shares_of_the_lowest_empty_state_percent": {"Zr 4d": 54, "Ca 3d": 25, "O 2p": 18, "the rest": 4}}, "ground_state": {"method": "r²SCAN", "program": "our DFT code", "energy_above_hull_meV_per_atom": 59, "magnetic_order": "none"}, "notes_on_the_results": {"notes": ["The remaining notes are on the crystal's structure and ground state.", "The crystal lies 59 meV per atom above another structure of this formula, a measured one (COD 1532747) in space group Pnma too but with its atoms arranged differently."]}, "run_times": {"this_property": ["Our DFT code, r²SCAN single point with density of states, 2 runs (20 atoms, 120 k-points, 850-point k-mesh for the density of states): 18 to 19 s each on 16 vCPUs (AMD EPYC).", "Of these, the runs added for the analysis of the shells (methods run: r²SCAN) used 5.1 vCPU-minutes.", "Of these, the runs added for the analysis of the band edges (methods run: r²SCAN) used 4.8 vCPU-minutes.", "A calculation may also rest on runs that weren't added for it."]}}